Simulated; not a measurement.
{"formula": "Li2SnBr4", "space_group": "C2/m", "property": "effective masses", "method": {"name": "r²SCAN+rVV10 without spin–orbit coupling or phonons, as the bare bands' conductivity masses, averaged over each edge's carriers at 300 K", "program": "The DFT code and BoltzTraP2 26.3.1", "known_error": "In our tests against HSE06 with spin–orbit coupling, r²SCAN's mean masses were 8% off for the electrons of 12 semiconductors and 13% off for the holes of nine, which were mostly too light."}, "notes": ["A carrier's mass is the harmonic mean over directions.", "The distance to the next band is the least at one k-point, among the states within 0.1 eV of the edge.", "Spin–orbit coupling on its heavy atoms can change the masses markedly.", "Coordinates of k are in the reciprocal axes of the conventional cell.", "The remaining notes are on the crystal's structure and ground state.", "The gap of a halide in r²SCAN+rVV10 is typically 25 to 35% too narrow, by our tests."], "caution": "The crystal's structure or ground state is in some doubt; see the notes after the results.", "structure": {"cell": {"a": 14.26, "b": 4.298, "c": 6.664, "beta": 109.95}, "sites": [["Li", "4i", 0.2923, 0, 0.3449], ["Sn", "2a", 0, 0, 0], ["Br", "4i", 0.1322, 0, 0.4555], ["Br", "4i", 0.362, 0, 0.0356]], "relaxed_in": "r²SCAN+rVV10", "starting_structure": "a calculated one from the Alexandria database"}, "values": {"electron_mass_mₑ": 0.43, "electron_masses_by_direction_mₑ": {"along b": 0.24, "at 5° from a": 0.52, "at 5° from the normal to the ab plane": 1.1}, "electron_density_of_states_mass_mₑ": 0.48, "effective_density_of_conduction_states_at_300_K_per_cm3": 8.5e+18, "conduction_bottom_at": "zone-boundary point k = (1, 0, 0)", "distance_to_the_next_conduction_band_eV": 1.12, "hole_mass_mₑ": 0.85, "hole_masses_by_direction_mₑ": {"along b": 0.56, "at 4° from a": 0.61, "at 4° from the normal to the ab plane": 8.0}, "hole_density_of_states_mass_mₑ": 3.1, "effective_density_of_valence_states_at_300_K_per_cm3": 1.3e+20, "valence_top_at": "near k = (0.09, 0.3, 0.12)", "distance_to_the_next_valence_band_eV": 1.24}, "ground_state": {"method": "r²SCAN+rVV10", "program": "dft", "energy_above_hull_meV_per_atom": 47, "magnetic_order": "none"}, "notes_on_the_results": {"notes": ["The remaining notes are on the crystal's structure and ground state.", "The crystal's relaxation moved far from the starting structure."]}, "run_times": {"this_property": ["r²SCAN+rVV10 single point with band energies, 2 runs (7 atoms, 60 k-points): 5 s (bands at 1 k-point) and 10 s (bands at 86 k-points) on 4 vCPUs (Intel Xeon).", "r²SCAN+rVV10 single point with band energies, 4 runs (7 atoms, 60 k-points): from 6 s (bands at 283 k-points) to 9 s (bands at 267 k-points) on 16 vCPUs, summing to 29 s.", "BoltzTraP2, band interpolation and Boltzmann transport (7 atoms, 2 bands, 600 irreducible k-points): 6 s on 4 vCPUs (AMD EPYC).", "Together these used 9.1 vCPU-minutes."]}}